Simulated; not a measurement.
{"material": "amorphous SiO₂/largely crystalline HfO₂ with an oxide layer of 50% Al and 50% Ho, at 10.9×10¹⁴ cations/cm²", "family": "thinner and thicker dipole layers between amorphous silica and largely crystalline hafnia", "design": {"dopant": "Al", "codopant": "Ho", "share": 50, "cations": 12}, "added_cations_1e14_per_cm2": {"Al": 5.44, "Ho": 5.44}, "method": "Learned potentials made this structure. NEP89 quenched the two films, and PET-MAD relaxed them, and then, with every mass set to 25 u, melted the middle of the stack at 5000 K, held it at 3200 K for 4.5 ps, cooled it to 1400 K in 9 ps and then to 100 K, and relaxed it. r²SCAN in our DFT code at 500 eV (PAW, Γ point, dipole correction) then relaxed it for up to 12 steps, towards 0.12 eV/Å. Atoms tagged 0 stayed where the potentials put them, and those tagged 2 moved as one body. The undoped stacks' and crystalline oxides' values were calculated beforehand in our DFT code, with the same PAW files. A threshold shift is the vacuum step of a blank, which is the same stack with a layer of HfO₂, less this stack's. The learned potential is poor for open 4f shells, so it melted Y in place of Ho, and only the DFT relaxation tells the two apart. There Ho is trivalent, with its 4f electrons held in the core, so their levels are left out of the gap. The blank's layer has as many cations as this one. What HSE06 adds to the blank is taken from a blank with eight. No cell was tested for whether bonds still join the silica to the hafnia.", "check_against_measurements": "At this dose the method failed its check. With La, Al and Y, mean shifts from the blank were 0.37 V off, where predicting no shift gives 0.29, though the three came out in the measured order. From the stack with no layer, which wasn't the check's zero, they were 0.20 V off. The measured values were interpolated or scaled from other doses, and the other elements and quantities are unchecked at this one. Measured with Al alone, in other stacks: +40 mV for each 10¹⁴/cm² (Suarez-Segovia et al., IEEE Electron Device Letters), and +0.12 V for 0.56 nm of its oxide (Zheng et al., IEEE Transactions on Electron Devices, 2022). No measured shift was compared for Ho.", "limits": "There is no silicon channel, gate metal or fixed charge, and the layer was put at the interface by hand. The potentials have no explicit long-range electrostatics. PET-MAD's energies favour large dipoles more than r²SCAN's do, so it probably exaggerates differences between layers. The slab's free faces can set its gap. The melt's height is fixed by an assumed volume for each oxide, which the added thickness mostly repeats.", "note": "This is one small glass. Its step scatters from glass to glass by 0.6 to 1.2 V, depending on the layer, so only the mean of many is a prediction. A state's shares are as our DFT code divides it among the atoms, and another division would give other shares.", "caution": "Some of these results are doubtful; see the notes after them.", "zero_of_the_shifts": "The blank only adds HfO₂ to HfO₂, which should shift nothing, yet its vacuum step lies 0.41 ± 0.05 V from that of the stack with no layer, for an unknown cause. So the zero of these shifts is unsure by about that much, and those from the blank were mostly more negative than the measured ones. This layer's mean shift is negative from the blank and positive from the stack with no layer, so the calculation doesn't show which way it moves a threshold.", "threshold_shift_of_all_cells_V": {"mean": -0.282, "standard_error": 0.087, "cells": 128, "mean_from_the_stack_with_no_layer": 0.128}, "r2SCAN": {"vacuum_step_hafnia_less_silica_eV": 0.73, "slab_gap_eV": 2.948, "highest_filled_state_shares": {"O": 0.95, "Si": 0.0, "Hf": 0.01, "Al": 0.02, "Ho": 0.02}, "lowest_empty_state_shares": {"O": 0.61, "Si": 0.39, "Hf": 0.0, "Al": 0.0, "Ho": 0.0}, "threshold_shift_V": -2.589, "largest_force_left_eV_per_angstrom": 0.267, "dopants": {"Al": {"effective_coordination_number": 4.05, "oxygen_bond_angstrom": 1.774, "share_of_its_oxygens_on_Si": 0.24, "share_of_its_oxygens_on_Hf": 0.38}, "Ho": {"effective_coordination_number": 5.4, "oxygen_bond_angstrom": 2.256, "share_of_its_oxygens_on_Si": 0.26, "share_of_its_oxygens_on_Hf": 0.44}}, "Si_O_Si_bridges": 43, "oxygens_on_one_Si": 9, "O_O_bonds": 0}, "structure_from_the_learned_potentials": {"cell_angstrom": [10.5, 10.5, 30.0], "elements": "O Si O O O O Si O O O Si O O Si O O Si Si Si O O Si O O O Si Si O Si O O O Si O O Si Si O O Si O Si O Si O O O O Si Si O O Si O O Si O O Si O O O O O O O Si O O O Si O O O Hf O O O O O Hf O O Hf O O Hf O O O Hf O O O Hf O O O Hf O Hf O O O O O O O O O O O Hf O O Hf Hf Hf O O Hf O O Hf Hf Hf Hf Hf Hf Hf O O O Hf Hf Hf O O O O O O Hf O O O Al O O O O O O Ho O Al Al Ho Ho Ho Ho O O Al O O O O Al O Ho O O Al", "tags": "010010001011001101110100101100110100100110001000000100100001011101101111112212221112112212212112212111222112122222112122222121222111111121111212111111111111111111111111111111", "positions_angstrom": [[7.891, 5.193, 6.401], [9.305, 1.828, 10.469], [6.822, 0.282, 8.13], [1.609, 0.13, 8.081], [1.9, 1.526, 10.336], [0.536, 1.276, 5.96], [8.693, 3.921, 7.065], [8.406, 7.182, 8.102], [3.119, 7.791, 10.033], [0.491, 7.145, 7.994], [8.899, 4.823, 10.167], [7.79, 1.696, 9.94], [2.058, 3.404, 5.451], [9.74, 7.282, 9.041], [9.977, 6.038, 10.065], [6.714, 8.443, 9.951], [4.563, 2.6, 8.339], [2.746, 8.456, 11.554], [1.248, 3.969, 13.253], [7.564, 5.708, 10.62], [5.439, 8.671, 7.834], [10.184, 9.41, 11.333], [3.94, 5.146, 5.312], [1.858, 6.798, 5.721], [2.332, 3.563, 12.009], [4.308, 0.776, 6.011], [6.462, 6.935, 10.652], [0.507, 2.655, 13.782], [6.03, 9.64, 8.984], [7.02, 7.79, 5.928], [6.143, 0.151, 12.645], [4.067, 1.574, 11.912], [7.302, 1.797, 8.397], [9.722, 8.665, 9.932], [4.41, 7.724, 5.566], [0.564, 7.515, 6.398], [9.43, 9.124, 14.278], [9.622, 7.086, 5.77], [4.414, 2.258, 5.262], [3.026, 2.47, 11.066], [9.713, 0.52, 11.392], [1.221, 1.483, 8.883], [6.127, 2.892, 8.437], [3.434, 6.524, 6.048], [2.097, 4.646, 14.551], [3.928, 3.719, 7.385], [5.436, 10.142, 5.653], [4.317, 1.161, 7.602], [8.194, 6.815, 6.522], [3.628, 3.622, 5.796], [8.135, 2.38, 7.113], [1.312, 9.152, 11.379], [0.884, 2.815, 6.38], [3.536, 6.479, 7.658], [10.136, 1.579, 9.111], [1.424, 10.497, 6.459], [8.848, 4.271, 8.626], [2.868, 0.084, 5.723], [5.616, 8.594, 6.217], [9.327, 3.424, 10.992], [0.703, 9.109, 6.14], [5.767, 7.146, 12.062], [0.441, 5.307, 12.864], [5.166, 0.024, 10.025], [10.112, 3.799, 6.292], [3.898, 2.953, 9.771], [4.051, 7.007, 9.038], [1.507, 2.741, 7.896], [5.332, 6.3, 9.576], [9.623, 8.682, 12.657], [4.902, 0.218, 11.65], [2.922, 7.399, 12.785], [6.592, 0.936, 21.134], [6.602, 8.604, 20.422], [10.123, 0.597, 23.208], [8.376, 9.981, 22.922], [10.015, 3.358, 20.86], [6.624, 9.659, 24.733], [8.374, 7.258, 22.73], [8.371, 2.008, 22.722], [10.098, 4.816, 19.302], [6.649, 3.399, 20.381], [10.31, 5.849, 17.359], [4.873, 8.512, 24.311], [10.0, 0.811, 17.619], [4.884, 0.649, 18.895], [1.372, 8.513, 24.314], [1.372, 4.735, 22.924], [3.335, 0.75, 21.098], [4.872, 9.982, 22.919], [8.372, 3.259, 24.308], [6.586, 8.589, 17.109], [8.374, 4.733, 22.922], [7.992, 9.837, 14.437], [8.332, 7.394, 20.561], [3.124, 1.966, 24.678], [3.128, 7.218, 24.686], [4.947, 5.921, 18.976], [6.623, 5.846, 23.213], [10.012, 0.825, 20.908], [10.228, 10.136, 19.224], [8.644, 8.682, 18.743], [4.871, 4.734, 22.923], [6.62, 7.218, 24.681], [6.622, 1.967, 24.676], [3.229, 6.003, 21.052], [2.777, 5.01, 17.281], [4.869, 7.259, 22.726], [3.125, 8.556, 20.928], [4.871, 2.008, 22.722], [10.119, 1.965, 24.681], [1.372, 9.983, 22.921], [3.122, 0.597, 23.207], [1.37, 7.261, 22.732], [9.009, 2.282, 15.862], [8.278, 2.154, 20.581], [8.374, 8.511, 24.312], [3.174, 4.722, 19.373], [3.122, 9.659, 24.734], [1.369, 2.01, 22.724], [4.871, 3.259, 24.308], [10.124, 9.658, 24.737], [10.12, 7.216, 24.69], [1.314, 7.573, 20.65], [10.122, 5.849, 23.216], [1.311, 2.315, 20.612], [1.371, 3.261, 24.31], [6.625, 0.596, 23.206], [3.122, 5.849, 23.215], [6.576, 9.684, 18.773], [10.072, 8.597, 20.829], [3.168, 3.262, 20.818], [6.008, 0.928, 15.306], [6.583, 4.4, 18.543], [4.902, 7.276, 20.549], [4.937, 2.104, 20.539], [6.622, 4.407, 24.736], [6.612, 6.229, 21.158], [4.534, 8.599, 18.759], [8.74, 3.37, 18.714], [4.671, 3.36, 18.764], [10.122, 4.406, 24.738], [3.123, 9.984, 19.53], [3.121, 4.407, 24.738], [8.184, 5.946, 19.04], [3.887, 9.493, 11.932], [5.924, 4.851, 15.211], [4.684, 3.746, 15.758], [5.097, 8.695, 14.578], [1.318, 3.724, 19.126], [1.381, 8.92, 19.008], [6.802, 2.803, 17.324], [4.877, 6.178, 14.703], [4.824, 1.897, 16.861], [2.582, 2.229, 16.265], [1.528, 6.294, 17.35], [6.236, 9.986, 14.333], [8.42, 7.131, 17.02], [7.631, 2.143, 14.311], [4.766, 7.362, 16.674], [1.133, 6.796, 14.246], [7.013, 4.067, 14.164], [0.175, 10.058, 14.66], [8.508, 1.98, 17.533], [10.107, 6.075, 20.955], [9.563, 7.7, 15.092], [7.881, 0.844, 18.907], [2.24, 7.324, 16.141], [4.719, 7.375, 13.461], [1.571, 0.862, 19.267], [0.553, 1.442, 15.647], [1.591, 6.274, 19.133], [6.594, 5.688, 16.725], [2.957, 3.919, 15.9]]}, "structure_after_r2SCAN": {"cell_angstrom": [10.5, 10.5, 30.0], "elements": "O Si O O O O Si O O O Si O O Si O O Si Si Si O O Si O O O Si Si O Si O O O Si O O Si Si O O Si O Si O Si O O O O Si Si O O Si O O Si O O Si O O O O O O O Si O O O Si O O O Hf O O O O O Hf O O Hf O O Hf O O O Hf O O O Hf O O O Hf O Hf O O O O O O O O O O O Hf O O Hf Hf Hf O O Hf O O Hf Hf Hf Hf Hf Hf Hf O O O Hf Hf Hf O O O O O O Hf O O O Al O O O O O O Ho O Al Al Ho Ho Ho Ho O O Al O O O O Al O Ho O O Al", "tags": "010010001011001101110100101100110100100110001000000100100001011101101111112212221112112212212112212111222112122222112122222121222111111121111212111111111111111111111111111111", "positions_angstrom": [[7.891, 5.193, 6.401], [9.299, 1.826, 10.486], [6.822, 0.282, 8.13], [1.609, 0.13, 8.081], [1.961, 1.455, 10.301], [0.536, 1.276, 5.96], [8.693, 3.921, 7.065], [8.406, 7.182, 8.102], [3.216, 7.95, 9.886], [0.491, 7.145, 7.994], [8.933, 4.82, 10.175], [7.791, 1.691, 9.932], [2.058, 3.404, 5.451], [9.74, 7.282, 9.041], [9.995, 6.055, 10.057], [6.771, 8.445, 9.893], [4.563, 2.6, 8.339], [2.67, 8.457, 11.403], [1.142, 3.84, 12.903], [7.597, 5.708, 10.584], [5.439, 8.671, 7.834], [10.092, 9.379, 11.184], [3.94, 5.146, 5.312], [1.858, 6.798, 5.721], [2.357, 3.647, 11.757], [4.308, 0.776, 6.011], [6.504, 6.92, 10.548], [0.547, 2.41, 13.225], [6.03, 9.64, 8.984], [7.02, 7.79, 5.928], [5.977, 0.028, 12.827], [4.09, 1.591, 11.924], [7.302, 1.797, 8.397], [9.692, 8.747, 9.729], [4.41, 7.724, 5.566], [0.564, 7.515, 6.398], [9.324, 8.787, 13.921], [9.622, 7.086, 5.77], [4.414, 2.258, 5.262], [3.057, 2.436, 11.017], [9.673, 0.473, 11.345], [1.221, 1.483, 8.883], [6.127, 2.892, 8.437], [3.434, 6.524, 6.048], [1.929, 4.468, 14.233], [3.928, 3.719, 7.385], [5.436, 10.142, 5.653], [4.317, 1.161, 7.602], [8.194, 6.815, 6.522], [3.628, 3.622, 5.796], [8.135, 2.38, 7.113], [1.201, 9.061, 11.259], [0.884, 2.815, 6.38], [3.536, 6.479, 7.658], [10.146, 1.592, 9.126], [1.424, 10.497, 6.459], [8.848, 4.271, 8.626], [2.868, 0.084, 5.723], [5.616, 8.594, 6.217], [9.341, 3.415, 10.953], [0.703, 9.109, 6.14], [5.719, 7.12, 11.9], [0.294, 5.148, 12.54], [5.188, -0.033, 10.095], [10.112, 3.799, 6.292], [3.937, 2.925, 9.757], [4.143, 7.095, 8.954], [1.507, 2.741, 7.896], [5.4, 6.314, 9.442], [9.352, 8.482, 12.281], [4.828, 0.164, 11.718], [2.825, 7.235, 12.458], [6.642, 0.509, 20.489], [6.638, 8.202, 19.651], [10.166, 0.157, 22.547], [8.419, 9.541, 22.26], [10.047, 2.916, 20.178], [6.667, 9.219, 24.072], [8.417, 6.817, 22.068], [8.414, 1.567, 22.061], [10.136, 4.361, 18.669], [6.7, 2.964, 19.742], [10.366, 5.357, 16.706], [4.916, 8.071, 23.65], [10.039, 0.473, 17.002], [4.877, 0.237, 18.352], [1.415, 8.073, 23.653], [1.415, 4.294, 22.263], [3.321, 0.336, 20.462], [4.915, 9.542, 22.258], [8.415, 2.818, 23.647], [6.589, 7.985, 16.456], [8.416, 4.292, 22.261], [7.886, 9.377, 14.274], [8.35, 6.99, 19.897], [3.167, 1.526, 24.017], [3.17, 6.777, 24.025], [4.996, 5.544, 18.34], [6.666, 5.406, 22.552], [10.057, 0.385, 20.21], [10.264, 9.689, 18.537], [8.695, 8.252, 18.02], [4.914, 4.294, 22.262], [6.662, 6.778, 24.02], [6.665, 1.526, 24.015], [3.294, 5.582, 20.411], [2.969, 4.665, 16.684], [4.912, 6.818, 22.065], [3.152, 8.122, 20.298], [4.914, 1.567, 22.061], [10.162, 1.525, 24.02], [1.415, 9.542, 22.26], [3.165, 0.157, 22.546], [1.412, 6.82, 22.071], [8.887, 1.75, 15.163], [8.307, 1.697, 19.928], [8.417, 8.07, 23.651], [3.217, 4.313, 18.798], [3.164, 9.219, 24.073], [1.412, 1.57, 22.063], [4.914, 2.818, 23.647], [10.167, 9.217, 24.076], [10.163, 6.775, 24.029], [1.317, 7.152, 20.012], [10.165, 5.408, 22.555], [1.363, 1.858, 19.941], [1.414, 2.82, 23.649], [6.668, 0.155, 22.545], [3.164, 5.408, 22.554], [6.555, 9.271, 17.974], [10.078, 8.181, 20.165], [3.202, 2.832, 20.186], [5.862, 0.134, 15.566], [6.639, 3.963, 17.899], [4.956, 6.887, 19.915], [4.987, 1.672, 19.944], [6.665, 3.966, 24.075], [6.657, 5.835, 20.492], [4.533, 8.206, 18.09], [8.728, 2.943, 18.03], [4.728, 2.969, 18.171], [10.165, 3.966, 24.077], [3.137, 9.55, 18.924], [3.164, 3.966, 24.077], [8.212, 5.5, 18.385], [3.678, 9.556, 11.932], [5.84, 4.444, 14.593], [4.684, 3.154, 15.008], [4.86, 8.245, 14.358], [1.377, 3.299, 18.472], [1.407, 8.48, 18.382], [6.778, 2.412, 16.574], [4.68, 5.683, 14.211], [4.561, 1.519, 16.505], [2.476, 1.915, 15.702], [1.569, 5.816, 16.761], [6.137, 9.412, 14.372], [8.397, 6.64, 16.433], [7.024, 1.761, 14.252], [4.671, 6.789, 16.276], [1.049, 6.627, 13.89], [6.926, 3.675, 13.543], [0.148, 9.657, 14.17], [8.513, 1.526, 16.891], [10.135, 5.653, 20.286], [9.542, 7.33, 14.636], [7.851, 0.423, 18.224], [2.25, 6.985, 15.682], [4.531, 7.035, 13.17], [1.641, 0.438, 18.565], [0.475, 1.124, 15.002], [1.624, 5.821, 18.525], [6.548, 5.198, 16.106], [2.981, 3.555, 15.293]]}, "notes_on_the_results": {"known_limit": "Where our DFT code holds a lanthanide's 4f shell in the core, it uses pslibrary's PAW files with an added f projector. That projector was set by agreement with VASP, so a repeat in VASP isn't wholly independent. "}, "run_times": ["melt and quench of 2 cells with the learned potential PET-MAD, 64 runs (174 atoms): 2,247 to 5,195 s each on 4 vCPUs (AMD EPYC, Intel Xeon).", "r²SCAN relaxation in our DFT code, 128 runs (174 atoms): 154 to 872 s each on 16 vCPUs (AMD EPYC, Intel Xeon).", "HSE06 single point in our DFT code, 4 runs (174 atoms): 819 to 1,365 s each on 16 vCPUs (AMD EPYC, Intel Xeon)."]}